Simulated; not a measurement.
{"series": "Capture at the (+3/+2) level of N_C in 4H-SiC, alone and with a neighbouring defect", "what_changes": "the neighbour", "about": "These values are gathered from the members' own records, and the series may have further members that aren't given here. A pair of members is compared in the methods that have both. The methods disagree on it if two put it in opposite orders, each by more than any stated margin, and it's otherwise too close to tell if one is within that margin. Signs are counted likewise. A percentage is null where the mean size is within the margin. Agreement between methods doesn't show that they're right.", "quantities": [{"quantity": "the level above the valence band, in eV", "methods_and_checks": ["DFT, in supercells of 120 to 224 sites, with the screened hybrid HSE06, r²SCAN with 1/ε∞ of exact exchange (DD-r²SCAN), the middle-range hybrid HISS and plain r²SCAN. Each has its own band edges and its own curves, along the line between the two charges' minima. A small v is a vacancy. HSE06's levels passed their lab check, missing 55 measured ones, mostly in Si, Ge and GaN, by 0.13 eV on average (10% of the gap), while HISS's and r²SCAN's failed it. HSE06's differences within a host missed by 0.14 eV, nearly their own mean size, its only three in oxides were about 0.4 eV too shallow, and no gate oxide or silicon nitride was checked."], "members": [{"member": "N_C–v_C", "note": "It lies on the hexagonal site of C and the quasi-cubic site of C. Its own record has further notes.", "HSE06": 1.17, "DD-r²SCAN": 1.24, "HISS": 1.52, "r²SCAN": 0.71}, {"member": "N_C–O_C", "note": "It lies on the hexagonal site of C and the hexagonal site of C. Its own record has further notes.", "HSE06": 1.66, "DD-r²SCAN": 1.73, "HISS": 1.94, "r²SCAN": 1.23}, {"member": "N_C–S_C", "note": "It lies on the hexagonal site of C and the hexagonal site of C. Its own record has further notes.", "HSE06": 2.0, "DD-r²SCAN": 2.08, "HISS": 2.37, "r²SCAN": 1.52}, {"member": "Cl_C–N_C", "note": "It lies on the hexagonal site of C and the hexagonal site of C. Its own record has further notes.", "HSE06": 1.37, "DD-r²SCAN": 1.56, "HISS": 1.62, "r²SCAN": 1.06}], "agreement": {"margin": 0.03, "all methods": {"on_each_member's_sign": {"agree": 4, "disagree": 0}, "on_each_pair's_order": {"agree": 6, "disagree": 0}}, "DD-r²SCAN against HSE06": {"on_each_member's_sign": {"agree": 4, "disagree": 0}, "on_each_pair's_order": {"agree": 6, "disagree": 0}, "mean_difference": 0.103, "mean_absolute_difference_as_percent_of_the_mean_size": 6.6, "mean_absolute_difference_in_changes_between_members_as_percent_of_their_mean_size": 13.3}, "HISS against HSE06": {"on_each_member's_sign": {"agree": 4, "disagree": 0}, "on_each_pair's_order": {"agree": 6, "disagree": 0}, "mean_difference": 0.313, "mean_absolute_difference_as_percent_of_the_mean_size": 20.2, "mean_absolute_difference_in_changes_between_members_as_percent_of_their_mean_size": 15.5}, "r²SCAN against HSE06": {"on_each_member's_sign": {"agree": 4, "disagree": 0}, "on_each_pair's_order": {"agree": 6, "disagree": 0}, "mean_absolute_difference_as_percent_of_the_mean_size": 27.1, "mean_absolute_difference_in_changes_between_members_as_percent_of_their_mean_size": 19.4}}}, {"quantity": "the mean of the two charges' relaxation energies, in eV", "methods_and_checks": ["DFT, in supercells of 120 to 224 sites, with the screened hybrid HSE06, r²SCAN with 1/ε∞ of exact exchange (DD-r²SCAN), the middle-range hybrid HISS and plain r²SCAN. Each has its own band edges and its own curves, along the line between the two charges' minima. A small v is a vacancy. These missed their lab check: 20 in HSE06, mostly in GaN, were too large by 0.17 eV on average (53% of their mean), as an offset and not a factor, though changes within a host were good to 28%."], "members": [{"member": "N_C–v_C", "note": "It lies on the hexagonal site of C and the quasi-cubic site of C. Its own record has further notes.", "HSE06": 0.6, "DD-r²SCAN": 0.6, "HISS": 0.65, "r²SCAN": 0.55}, {"member": "N_C–O_C", "note": "It lies on the hexagonal site of C and the hexagonal site of C. Its own record has further notes.", "HSE06": 0.8, "DD-r²SCAN": 0.88, "HISS": 0.94, "r²SCAN": 0.78}, {"member": "N_C–S_C", "note": "It lies on the hexagonal site of C and the hexagonal site of C. Its own record has further notes. HSE06's, HISS's and r²SCAN's rest on an extended curve.", "HSE06": 0.67, "DD-r²SCAN": 0.76, "HISS": 0.82, "r²SCAN": 0.67}, {"member": "Cl_C–N_C", "note": "It lies on the hexagonal site of C and the hexagonal site of C. Its own record has further notes.", "HSE06": 0.97, "DD-r²SCAN": 1.01, "HISS": 1.13, "r²SCAN": 0.88}], "agreement": {"margin": 0.03, "all methods": {"on_each_member's_sign": {"agree": 4, "disagree": 0}, "on_each_pair's_order": {"agree": 6, "disagree": 0}}, "DD-r²SCAN against HSE06": {"on_each_member's_sign": {"agree": 4, "disagree": 0}, "on_each_pair's_order": {"agree": 6, "disagree": 0}, "mean_difference": 0.0525, "mean_absolute_difference_as_percent_of_the_mean_size": 6.9, "mean_absolute_difference_in_changes_between_members_as_percent_of_their_mean_size": 25.0}, "HISS against HSE06": {"on_each_member's_sign": {"agree": 4, "disagree": 0}, "on_each_pair's_order": {"agree": 6, "disagree": 0}, "mean_difference": 0.125, "mean_absolute_difference_as_percent_of_the_mean_size": 16.4, "mean_absolute_difference_in_changes_between_members_as_percent_of_their_mean_size": 27.4}, "r²SCAN against HSE06": {"on_each_member's_sign": {"agree": 4, "disagree": 0}, "on_each_pair's_order": {"agree": 6, "disagree": 0}, "mean_difference": -0.04, "mean_absolute_difference_as_percent_of_the_mean_size": 5.3, "mean_absolute_difference_in_changes_between_members_as_percent_of_their_mean_size": 24.2}}}, {"quantity": "the classical barrier to capturing a hole, in eV, where the level is in the gap and the curves give one under 2.5", "methods_and_checks": ["DFT, in supercells of 120 to 224 sites, with the screened hybrid HSE06, r²SCAN with 1/ε∞ of exact exchange (DD-r²SCAN), the middle-range hybrid HISS and plain r²SCAN. Each has its own band edges and its own curves, along the line between the two charges' minima. A small v is a vacancy. These missed their lab check: half of 16 in HSE06 were 0.12 to 2.3 eV where the measured activation energy is under 0.09, so a high one doesn't show that the real capture is slow."], "members": [{"member": "N_C–v_C", "note": "It lies on the hexagonal site of C and the quasi-cubic site of C. Its own record has further notes.", "r²SCAN": 0.01}, {"member": "N_C–O_C", "note": "It lies on the hexagonal site of C and the hexagonal site of C. Its own record has further notes.", "r²SCAN": 0.01}, {"member": "N_C–S_C", "note": "It lies on the hexagonal site of C and the hexagonal site of C. Its own record has further notes."}, {"member": "Cl_C–N_C", "note": "It lies on the hexagonal site of C and the hexagonal site of C. Its own record has further notes.", "HSE06": 0.0, "DD-r²SCAN": 0.02, "HISS": 0.02, "r²SCAN": 0.01}]}]}